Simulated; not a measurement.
{"formula": "C10H12S4", "space_group": "P-1", "property": "band gap", "method": {"name": "HSE06, without phonons or spin–orbit coupling, but for the values that name the coupling", "program": "dft", "known_error": ""}, "values": {"band_gap_eV": 2.94, "gap_type": "direct", "valence_top_at": "Γ", "conduction_bottom_at": "Γ", "least_direct_gap_eV": 2.94, "band_gap_with_spin_orbit_eV": 2.94}, "structure": {"cell": {"a": 5.963, "b": 6.28, "c": 7.767, "alpha": 107.12, "beta": 100.11, "gamma": 95.57}, "sites": [["C", "2i", 0.0151, 0.1132, 0.0298], ["C", "2i", 0.2671, 0.7652, 0.5774], ["C", "2i", 0.3129, 0.1916, 0.6901], ["C", "2i", 0.3878, 0.0084, 0.1884], ["C", "2i", 0.4097, 0.984, 0.7003], ["H", "2i", 0.2297, 0.7662, 0.4344], ["H", "2i", 0.1413, 0.1862, 0.7224], ["H", "2i", 0.1007, 0.7403, 0.616], ["H", "2i", 0.4191, 0.3471, 0.785], ["H", "2i", 0.3501, 0.6186, 0.5803], ["H", "2i", 0.2915, 0.2012, 0.5496], ["S", "2i", 0.2097, 0.753, 0.0405], ["S", "2i", 0.2774, 0.2568, 0.1726]], "relaxed_in": "r²SCAN+rVV10", "starting_structure": "a measured one from the Crystallography Open Database"}, "ground_state": {"method": "r²SCAN+rVV10", "program": "dft", "energy_above_hull_meV_per_atom": 165, "band_gap_eV": 2.12, "magnetic_order": "none"}, "notes_on_the_results": {"notes": ["Spin–orbit coupling doesn't change the gap in r²SCAN on this structure, and so is taken not to change HSE06's.", "The remaining notes are on the crystal's structure and ground state.", "Its volume ends 8% smaller than in the measured structure from which it began. The calculation leaves out thermal and zero-point expansion."]}, "run_times": {"this_property": ["HSE06 single point with band energies (26 atoms, 45 k-points, bands at 8 k-points): 30 s on 16 vCPUs (Intel Xeon).", "r²SCAN single point, 2 runs (26 atoms): 10 s (45 k-points) and 12 s (160 k-points) on 16 vCPUs (Intel Xeon).", "r²SCAN single point with band energies, 2 runs (26 atoms, 45 k-points): 6 s (bands at 179 k-points) and 7 s (bands at 8 k-points) on 16 vCPUs.", "r²SCAN+SOC single point with band energies (26 atoms, 45 k-points, with a search for the band edges over many further k-points): 16 s on 16 vCPUs (Intel Xeon).", "Together these used 22 vCPU-minutes.", "Of these, the runs added for a study of the band edges with spin–orbit coupling (methods run: r²SCAN, r²SCAN+SOC) used 14 vCPU-minutes.", "A calculation may also rest on runs that weren't added for it."]}}